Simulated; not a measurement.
{"formula": "WO3", "space_group": "P2_1/c", "property": "point defect", "of": {"defect": "interstitial C"}, "method": {"name": "r²SCAN supercell at one k-point, searched from several starting structures in PBEsol, corrected for its size, and set against HSE06's band edges, with the energies of the states that are stable or nearly so from a larger supercell of 160 atoms", "program": "VASP 6.6.1, with our DFT code for the band edges and the permittivity, and pydefect 0.10.1 for the correction", "known_error": "This sort of defect wasn't checked systematically, but donors' levels deeper than 0.1 eV were 0.4 eV from measured ones on average, and anion vacancies' 0.6 eV; formation energies were 0.5 eV off for Schottky and Frenkel pairs, nearly all in halides, and a like calculation of neutral oxygen vacancies was 0.8 eV off; those tests had no larger supercell."}, "notes": ["Charges from +4 to 0 were calculated, in a supercell of 64 atoms whose images lie 10.4 Å apart. There, at one mean-value k-point, away from Γ, VASP relaxed 31 defect structures with PBEsol, and then, with r²SCAN, the best at each charge that the defect held. A relaxation stops, often at its first step in the second functional, once it is predicted to gain under 4 meV more in the first or 8 meV in the second, and that gain is counted. One that runs out of steps may have up to 50 meV left. The size correction (after Kumagai and Oba) uses a static permittivity of 10 to 60 by axis.", "Only its likeliest places were calculated, so a lower one may have been missed. Only the nearest neighbours are listed, so longer bonds may be left out. In such a compound of W, HSE06's gap may be too wide as well as too narrow, and the levels' depths err with it. The edges' error also passes into the formation energies of charged states, and of those with a shallow or localised carrier.", "The remaining notes are on the crystal's structure and ground state.", "The gap in r²SCAN is typically 20 to 30% too narrow, by our tests."], "caution": "Some of these results are doubtful; see the notes after them.", "values": {"host_band_gap_eV": 3.09, "stable_charges": [4, 3], "further_charges_may_be_stable": true, "transition_levels": [{"charges": "+4/+3", "above_valence_band_eV": null, "below_conduction_band_eV": null}], "formation_energy_with_fermi_level_at_valence_band_top_eV": {"+4": -8.84, "+3": null}, "formation_energy_with_fermi_level_in_mid_gap_eV": -2.67, "growth_for_these_energies": {"favours_the_defect": "most", "chemical_potentials_from_elements_at_0_K_eV": {"C": 0.0}, "in_equilibrium_with": ["elemental C"]}}, "structure": {"cell": {"a": 5.285, "b": 5.193, "c": 7.742, "beta": 91.37}, "sites": [["W", "4e", 0.2458, 0.2351, 0.2139], ["O", "4e", 0.0395, 0.5372, 0.2827], ["O", "4e", 0.2482, 0.1849, 0.4941], ["O", "4e", 0.4687, 0.5315, 0.7173]], "relaxed_in": "r²SCAN", "starting_structure": "a calculated one from the Materials Project"}, "ground_state": {"method": "r²SCAN", "program": "our DFT code", "energy_above_hull_meV_per_atom": 0, "magnetic_order": "none"}, "notes_on_the_results": {"notes": ["Aligned by the mean electrostatic potential, HSE06's valence-band top lies 0.68 eV below r²SCAN's, and its conduction-band bottom 0.28 eV above r²SCAN's, whose gap is 2.12 eV with the supercell's settings. These values leave out spin–orbit coupling, which narrows the ground state's gap by 0.02 eV. Unless it is said below, a deep level stays put while those edges move, so its depth changes by that edge's shift.", "With r²SCAN, VASP also relaxed the states that are stable or nearly so in a larger supercell, of 160 atoms whose images lie 13.9 Å apart, and corrected them likewise. That changed their energies by +0.29 eV at +4. The results include those changes, while the structures and any other state's energy are the first cell's. Counting from the valence-band top, the first cell alone gave (+4/+3) not settled; (+3/+2) not settled; (+2/+1) not settled; (+1/0) not settled. A still larger cell might move the formation energy by up to as much again, either way.", "The level (+4/+3) isn't settled: at a charge of +3, the search for a trapped electron found only one that has at most a quarter of its orbital on any one atom, and whose depth this method can't give. It isn't known whether the defect can turn negative.", "At a charge of +4, it has 3 O at 1.28 to 1.32 Å.", "At a charge of 0 it or the atoms near it can rearrange, but the best such structure that was found misses being stable by 0.58 eV where it comes nearest: it has 1 O at 1.19 Å, and one O atom has moved 1.8 Å off its site.", "These further numbers aren't settled. A state at a charge of +3 isn't counted, since a carrier might trap itself more deeply. If it is counted, then by r²SCAN's own states, at +4, +3, +2, +1 and 0, the metastable (+3/+2) lies 1.06 eV above the valence-band top, the metastable (+1/0) lies 0.47 eV below the conduction-band bottom, the metastable (+2/+1) lies 0.16 eV below the conduction-band bottom and (+4/+3) lies 2.76 eV inside the conduction band. A level so far inside a band says little of the defect, since one of its two states is then far from the lowest at its charge. At a charge of +3 the search for a trapped electron found one that is bound by 0.18 eV, but only 25% of it lies on its leading atom. The distortion that traps the electron costs 1.37 eV, so that its light would peak at 1.53 eV.", "Whether a charge more negative than +3 is stable isn't known, since that turns on an energy that this method can't give.", "These numbers aren't settled, and are only for information. With the Fermi level at the valence-band top, the formation energy came out at −6.00 eV or less at a charge of +3, −3.06 eV or less at +2, −0.04 eV or less at +1 and 3.03 eV or less at 0. A bound isn't a run's energy, but that of the next charge with a weakly bound carrier added.", "With the Fermi level less than 2.21 eV above the valence-band top its energy is below zero, so it would form until it had pushed the Fermi level back.", "This defect has no settled list of stable charges in HSE06 or DD-RSH-CAM, so the functionals aren't compared on those, or on whether it has donor or acceptor levels. The one level that can be compared is (+4/+3): HSE06 and DD-RSH-CAM put it 79% and 72% of the way up their gaps, and differ by 7% of the gap. Levels that aren't settled in r²SCAN, HSE06 or DD-RSH-CAM are left out of this comparison, and the functionals may differ more on those. These results aren't independent: each hybrid starts from r²SCAN's structures and spins and tries no other charge, and r²SCAN takes HSE06's band edges."]}, "run_times": {"this_property": ["Our DFT code, r²SCAN single point (16 atoms, 48 k-points): 5 s on 4 vCPUs (AMD EPYC).", "Our DFT code, HSE06 single point with band energies (16 atoms, 48 k-points, bands at 4 k-points): 72 s on 16 vCPUs (Intel Xeon).", "Our DFT code, r²SCAN single point with band energies (16 atoms, 96 k-points, bands at 4 k-points): 7 s on 4 vCPUs (AMD EPYC).", "Our DFT code, r²SCAN DFPT Γ-point phonons, permittivity and Born charges with their ground state (16 atoms, 72 k-points, further k-points of its own for the field's response): 84 s on 16 vCPUs (Intel Xeon).", "pydefect, finite-size charge corrections, 33 runs: 2 to 4 s each on 4 vCPUs (AMD EPYC), summing to 1.8 min.", "Its runs, timed or not, include those on the perfect crystal, and any on an element, but not those behind its hull of competing phases."]}}